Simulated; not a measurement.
{"formula": "Sc3Ge", "space_group": "P4_2/n", "property": "relaxed structure and formation energy", "method": {"name": "r²SCAN", "program": "dft", "known_error": "On alloys and other crystals with few anions or none in our tests, it missed measured formation enthalpies by 0.05 eV per atom and volumes by 1.5% on average. Its competing phases and elements may have used any of our builds. Put on one zero, their energies agreed within 0.13 meV per atom in nine of ten, but about one magnetic run in fifty ended in another state."}, "notes": ["A learned potential took the relaxation's first steps, and DFT finished it. No distortion of lower symmetry was looked for, except any that an order of spins or orbitals brings, so the crystal may be unstable against one.", "The hull is built from a list of measured and predicted phases of these elements, in the same method. Most of those were relaxed by a learned potential and then loosely by DFT, which in a few left the potential's cell as it was.", "In our tests the cohesive energies of 22 transition metals missed by 0.4 eV per atom on average, and a compound carries its elements' errors in proportion.", "The states at the Fermi level are averaged over about 0.1 eV.", "A label such as Sc1 counts that element's sites, in the structure's order.", "The formation energy is relative to hcp Sc (ferromagnetic in r²SCAN, unlike the real metal; the moments lower that metal by about 40 meV per Sc atom) and diamond Ge."], "caution": "Some of these results are doubtful; see the notes after them.", "structure": {"origin_choice": 2, "cell": {"a": 11.121, "c": 5.671}, "sites": [["Sc", "8g", 0.0355, 0.5829, 0.2299], ["Sc", "8g", 0.1107, 0.2116, 0.0292], ["Sc", "8g", 0.136, 0.6653, 0.7168], ["Ge", "8g", 0.0491, 0.2016, 0.5332]], "relaxed_in": "r²SCAN", "before_relaxation": {"source": "a calculated one from the Alexandria database", "space_group": "P4_2/n", "origin_choice": 2, "cell": {"a": 11.142, "c": 5.648}, "sites": [["Sc", "8g", 0.0349, 0.5827, 0.2259], ["Sc", "8g", 0.1085, 0.2107, 0.0343], ["Sc", "8g", 0.1365, 0.6654, 0.7113], ["Ge", "8g", 0.0485, 0.2019, 0.5389]]}}, "values": {"formation_energy_eV_per_atom": -0.572, "energy_above_hull_meV_per_atom": 41, "cohesive_energy_eV_per_atom": 4.56, "band_gap_eV": 0.0, "states_at_fermi_level_per_eV_per_atom": 0.93, "unenhanced_sommerfeld_coefficient_mJ_per_K2_per_mol_of_atoms": 2.19, "density_g_per_cm3": 3.93, "volume_Å3_per_atom": 21.92, "magnetic_order": "ferromagnetic", "kind_of_order_is_decided_in_this_method": false, "net_moment_μB_per_formula_unit": 1.47, "dimensions_of_bonding": 3, "is_polar": false, "nearest_neighbours_Å": {"Sc–Ge": 2.78}, "neighbours": {"Sc1": "3 Ge (1 at 2.79, 1 at 2.89 and 1 at 2.90 Å) and 10 Sc at 3.12 to 3.66 Å", "Sc2": "4 Ge at 2.78 to 2.94 Å and 8 Sc at 3.17 to 3.48 Å", "Sc3": "2 Ge at 2.87 and 2.91 Å and 12 Sc at 3.12 to 3.61 Å", "Ge": "9 Sc at 2.78 to 2.94 Å"}, "lowest_mixture_of_other_formulas": [{"formula": "Sc5Ge3", "space_group": "P6_3/mcm", "share_of_atoms": 0.667, "formation_energy_eV_per_atom": -0.919, "structure_is_from": "the Materials Project"}, {"formula": "Sc", "share_of_atoms": 0.333}], "energy_above_that_mixture_meV_per_atom": 41}, "notes_on_the_results": {"notes": ["Another structure of this formula, one built by analogy with a form of Sc₃Sn, in space group P6_3/mmc, lies 99 meV per atom above the crystal.", "The magnetic order is undecided, since the lowest states are too close to rank with confidence. DFT often gives a metal weak moments that the real one lacks, so this one's may not be real."]}, "run_times": {"relaxation_and_ground_state": ["The learned potential PET-MAD, first guess at the structure, which DFT may not use (32 atoms): 11 s on 4 vCPUs (Intel Xeon).", "r²SCAN single point, 2 runs (32 atoms, spin-polarised): 1.9 min (12 k-points) and 6.2 min (192 k-points) on 4 vCPUs.", "r²SCAN single point, 79 runs: from 14 s (32 atoms, 72 k-points, light settings) to 11 min (32 atoms, 72 k-points, spin-polarised, light settings) on 16 vCPUs, summing to 4.5 h.", "r²SCAN single point (32 atoms, 160 k-points, spin-polarised): 7 s on one H100 GPU.", "r²SCAN relaxation, 6 runs (spin-polarised): from 63 s (32 atoms, 72 k-points, 4 steps) to 9.0 min (32 atoms, 60 k-points, 5 steps) on 16 vCPUs, summing to 31 min.", "r²SCAN single point, with its SCF unconverged (32 atoms, 72 k-points, spin-polarised, light settings): 30 min on 16 vCPUs (AMD EPYC).", "r²SCAN single point (32 atoms, 72 k-points, spin-polarised, light settings): 25 min on 32 vCPUs (AMD EPYC).", "r²SCAN single point with band energies (32 atoms, 192 k-points, bands at 71 k-points, spin-polarised): 3.5 min on 16 vCPUs (AMD EPYC).", "Together these used 103 vCPU-hours and 7 s of an H100."]}}